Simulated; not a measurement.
{"formula": "CoSn", "space_group": "Pnma", "property": "magnetic ordering temperature, exchange couplings and magnons", "method": {"name": "r²SCAN linear response, with a classical Monte Carlo", "program": "The DFT code and UppASD 6.0.2"}, "notes": ["The spins are turned slightly, with all the electrons free to relax, and the energy is mapped on E = −Σ J e·e over pairs of unit vectors, so a positive J favours parallel spins.", "The Curie–Weiss temperature is much rougher than an ordering temperature, and can have the wrong sign where couplings compete.", "A coupling's neighbours are the number of such pairs that an atom of its first site has, on average.", "With the same couplings, quantum spins S would have mean-field and Curie–Weiss temperatures (S + 1)/S times as large as these classical ones.", "The values leave out spin–orbit coupling.", "The remaining notes are on the crystal's structure and ground state.", "r²SCAN puts the magnetic metals Cr, Fe and Co too low in energy beside many of their compounds, so one that has been made can seem unstable, most of all where that element is among its competing phases.", "In an intermetallic compound, boride, carbide or silicide of a transition metal, the gap in r²SCAN can be too wide as well as too narrow.", "r²SCAN can choose the wrong magnetic order, or give one to a crystal that really has none."], "caution": "Some of these results are doubtful; see the notes after them.", "structure": {"cell": {"a": 5.961, "b": 3.485, "c": 6.53}, "sites": [["Co", "4c", 0.0053, 0.25, 0.2007], ["Sn", "4c", 0.2027, 0.25, 0.5725]], "relaxed_in": "r²SCAN", "starting_structure": "a guess, made by putting other elements into a known structure and scaling its cell"}, "values": {"neel_temperature_K": 590, "mean_field_temperature_K": 779, "curie_weiss_temperature_K": -220, "model_keeps_the_order": true, "magnon_bandwidth_meV": 496, "fastest_magnon_speed_km_per_s": 130, "slowest_magnon_speed_km_per_s": 66, "mean_spins_with_what_they_induce_μB": {"Co": 1.08}, "chief_couplings": [{"pair": "Co–Co", "distance_Å": 3.05, "neighbours": 2, "spins": "opposed", "J_meV": -14.6}, {"pair": "Co–Co", "distance_Å": 3.15, "neighbours": 2, "spins": "opposed", "J_meV": -9.8}, {"pair": "Co–Co", "distance_Å": 3.48, "neighbours": 2, "spins": "parallel", "J_meV": 32.3}, {"pair": "Co–Co", "distance_Å": 4.28, "neighbours": 2, "spins": "opposed", "J_meV": -30.1}, {"pair": "Co–Co", "distance_Å": 4.63, "neighbours": 4, "spins": "opposed", "J_meV": -1.4}, {"pair": "Co–Co", "distance_Å": 4.79, "neighbours": 4, "spins": "parallel", "J_meV": 2.3}, {"pair": "Co–Co", "distance_Å": 5.85, "neighbours": 2, "spins": "opposed", "J_meV": -3.4}]}, "ground_state": {"method": "r²SCAN", "program": "dft", "energy_above_hull_meV_per_atom": 147, "magnetic_order": "antiferromagnetic"}, "notes_on_the_results": {"notes": ["With all its spins parallel, the crystal lies 54 meV per spin above this order in r²SCAN, which is far less than in the model. So its spins don't follow the model, and none of these values can be relied on.", "In this calculation it is an insulator, with a gap of 0.49 eV. That is judged on a k-mesh, between whose points so narrow a gap may close.", "All of one atom's couplings add up to: Co +201 meV. In such a sum each counts as positive where it favours this order. The model fades them out between 7 and 14 Å, and each sum is of the faded ones, though the chief couplings are given whole. In the model, parallel spins lie 129 meV per spin above this order, with the structure held.", "In the model this order is stable against every small turn, so no spiral, canting or other order lies lower.", "The magnons are from linear spin-wave theory without anisotropy. The highest magnons lie above this calculation's gap of about 0.49 eV, though the theory assumes that they lie far below the electrons' own excitations. So their bandwidth may be far too high.", "The response is on a k-mesh of 250 points, with a smearing of 0.05 eV.", "The remaining notes are on the crystal's structure and ground state.", "Started from a learned potential's guess instead, DFT relaxes the crystal into another form, with space group P6_3/mmc and 17.28 Å³ per atom, which is 61 meV per atom lower."]}, "run_times": {"this_property": ["r²SCAN single point (8 atoms, 108 k-points, spin-polarised, light settings): 18 s on 4 vCPUs (AMD EPYC).", "r²SCAN single point with exchange couplings (8 atoms, 250 k-points, spin-polarised): 5.4 min on 16 vCPUs (Intel Xeon).", "UppASD, classical Heisenberg Monte Carlo temperature scan with the model's ground state and spin waves (4 spins and 692 couplings per cell, supercells of some thousands of spins): 4.3 min on 2 vCPUs (AMD EPYC).", "Together these used 97 vCPU-minutes."]}}